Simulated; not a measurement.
{"formula": "ScTaRu", "space_group": "Cmcm", "property": "Bader charges", "method": {"name": "r²SCAN, with Bader's analysis of the density", "program": "our DFT code", "known_error": "In our tests on over 100 crystals, our DFT code's and VASP's mean charges of an element differed by 0.01 e in the median, and by about 0.3 e at most, in perchlorates, where our DFT code's match a calculation with all the electrons."}, "notes": ["A Bader charge is not an oxidation state: in a salt it's usually smaller, and in an alloy it also counts how the atoms share the space.", "Our own script averages the atoms' charges, and gives any maximum of the density on a bond between two like atoms of a non-metal or metalloid to those atoms.", "Electrons between the atoms, as in an electride, count as an atom's unless the density has a maximum there.", "The values leave out spin–orbit coupling."], "structure": {"cell": {"a": 3.228, "b": 14.034, "c": 4.581}, "sites": [["Sc", "4c", 0, 0.0774, 0.25], ["Ta", "4c", 0, 0.7649, 0.25], ["Ru", "4c", 0, 0.4116, 0.25]], "relaxed_in": "r²SCAN", "starting_structure": "a calculated one from the Alexandria database"}, "values": {"mean_charges_e": {"Sc": 1.49, "Ta": 0.2, "Ru": -1.69}, "mean_basin_volumes_Å3": {"Sc": 10.4, "Ta": 18.2, "Ru": 23.3}}, "ground_state": {"method": "r²SCAN", "program": "our DFT code", "energy_above_hull_meV_per_atom": 50, "magnetic_order": "none"}, "run_times": {"this_property": ["Our DFT code, r²SCAN single point with Bader charges (6 atoms, 900 k-points): 31 s on 4 vCPUs (AMD EPYC)."]}}